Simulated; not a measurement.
{"material": "amorphous Al₆₃Zr₂₇Hf₁₀ oxide", "family": "amorphous high-κ oxides", "design": {"base": "Al", "second": "Zr", "second_percent": 27, "third": "Hf", "third_percent": 10, "fourth": null, "fourth_percent": 0, "nitrogen": 0}, "nominal_atomic_percent": {"Al": 23.46, "Hf": 3.72, "O": 62.76, "Zr": 10.06}, "method": "One cell of this glass, which learned potentials quenched from the melt and DFT then relaxed. One cell's values scatter about the glass's. Springs kept the hot anions from pairing. So fast a quench leaves more disorder than a real glass has, and the composition may really crystallise or unmix. VASP then calculated the cells in r²SCAN+rVV10 at one k-point, without spin. A learned potential proposes how the ions follow a strain or a field, and directions in which it slides are pinned. That can leave one cell's modulus a fifth too high. The moduli are Voigt's averages, an upper bound. Neighbours are counted within 1.32 times the cation's usual distance to its three nearest anions, and their means are over the cations. The mean bond length averages each kind of bond's median. The formation energy is from the elements' crystals and molecules, with no correction. The electrons' responses are plain r²SCAN's. The spectrum is of independent electrons on a finer mesh, with the empty bands raised by HSE06's shift. Tauc's line is fitted where α is 30,000 to 200,000 per cm, and no gap is given where it ends well below the cells' lowest transitions. The index is at 633 nm, from ε∞ in a finite field, with that spectrum's dispersion.", "check_against_measurements": {"summary": "Against measurements on dense films and bulk glasses of oxides and oxynitrides, this method's mean error, and its root-mean-square error in a change, were: density 1% low and 5% (45 cases); Young's modulus 18% low and 21% (29 cases); index 1% high and 3% (34 cases); dielectric constant κ 3% low and 37% (76 cases); Tauc gap 13% low and 23% (31 cases, and 1 with no value). Over amorphous materials of all sorts, they were 1% high and 2% for 50 bond lengths, and 1% high and 13% for 53 coordination numbers. No formation energy or thermal conductivity was compared.", "properties": {"density": {"bar": "met", "least_change_taken_as_resolved": "12%"}, "Young's modulus": {"bar": "missed, with an error in a change of 21% (23% among films), against a bar of 11% and 64% for predicting no change", "least_change_taken_as_resolved": "26%"}, "refractive index": {"bar": "missed, with an error in a change of 4.1% among films, against a bar of 3.5% and 19% for predicting no change", "least_change_taken_as_resolved": "7%"}, "dielectric constant κ": {"bar": "missed, with an error in a change of 37% (45% among films), against a bar of 15% and 90% for predicting no change", "least_change_taken_as_resolved": "57%"}, "Tauc gap": {"bar": "missed, with an error in a change of 23%, against a bar of 9% and 39% for predicting no change", "least_change_taken_as_resolved": "26%"}, "mean bond length": {"bar": "missed, with an error in a change of 2.7% among films, against a bar of 2% and 22% for predicting no change", "least_change_taken_as_resolved": "4%"}, "mean coordination number": {"bar": "missed, with an error in a change of 13% (15% among films), against a bar of 10% and 69% for predicting no change", "least_change_taken_as_resolved": "17%"}}}, "atoms_in_the_cell": {"Al": 24, "Hf": 3, "O": 64, "Zr": 11}, "density_g_per_cm3": 4.446, "youngs_modulus_gpa": 136.051, "mean_coordination": 5.079, "mean_bond_length_angstrom": 1.94, "formation_energy_ev_per_atom": -3.386, "static_dielectric_constant": 13.141, "refractive_index": 1.873, "tauc_gap_ev": 5.414, "bulk_modulus_gpa": 119.554, "shear_modulus_gpa": 51.915, "electronic_dielectric_constant": 3.424, "hse06_gap_between_levels_at_gamma_ev": 5.515, "failures": [], "structure_from_the_learned_potential": {"cubic_cell_side_angstrom": 10.621, "positions_angstrom": {"Al": [[7.597, 6.839, 6.513], [7.879, 5.916, 0.978], [4.9, 7.968, 3.337], [6.02, 9.684, 6.349], [8.446, 0.903, 5.944], [1.71, 4.678, 4.056], [6.829, 6.215, 3.647], [1.392, 2.6, 6.341], [10.293, 8.736, 5.866], [7.331, 9.668, 3.633], [0.389, 3.811, 8.62], [7.103, 0.699, 1.161], [8.071, 5.41, 8.824], [5.948, 2.0, 7.095], [3.199, 0.598, 5.096], [5.561, 8.01, 8.416], [6.304, 8.622, 0.69], [2.26, 7.557, 0.694], [7.456, 4.079, 5.803], [1.452, 7.718, 3.653], [2.964, 10.041, 7.805], [10.075, 7.445, 9.969], [3.614, 8.321, 5.671], [6.137, 0.444, 9.312]], "Hf": [[8.689, 2.804, 10.498], [5.651, 1.829, 3.896], [3.996, 4.681, 2.286]], "O": [[7.16, 10.478, 5.208], [4.612, 2.818, 2.641], [4.508, 9.201, 7.449], [1.634, 1.371, 5.111], [6.487, 0.304, 7.558], [3.513, 6.345, 1.0], [2.974, 3.049, 7.057], [7.882, 2.203, 1.727], [5.212, 2.009, 8.734], [1.989, 4.37, 2.337], [6.398, 0.345, 2.814], [1.775, 9.074, 8.61], [0.919, 3.995, 5.414], [0.754, 7.579, 6.694], [7.416, 4.671, 10.387], [2.694, 9.839, 6.045], [6.681, 5.851, 5.332], [9.013, 6.894, 8.777], [9.06, 4.489, 4.876], [0.432, 10.533, 1.907], [10.292, 9.202, 10.331], [1.592, 3.676, 9.914], [7.835, 5.271, 2.592], [3.989, 7.361, 9.216], [4.906, 8.886, 1.808], [7.616, 1.15, 10.044], [0.229, 2.41, 2.985], [6.05, 9.217, 9.655], [9.8, 10.399, 6.106], [9.78, 3.929, 1.259], [5.412, 0.641, 0.423], [0.84, 6.195, 4.286], [9.366, 4.087, 9.094], [9.074, 7.421, 5.688], [6.416, 6.882, 0.626], [8.276, 5.219, 7.059], [5.149, 6.164, 3.091], [3.467, 6.77, 6.545], [9.045, 9.794, 3.399], [2.651, 0.845, 8.783], [2.591, 9.37, 0.54], [0.316, 2.408, 7.629], [10.447, 1.678, 10.502], [7.68, 2.355, 6.621], [1.028, 7.761, 1.972], [6.312, 6.271, 8.552], [1.167, 6.908, 10.032], [5.728, 3.757, 6.575], [3.16, 7.847, 3.959], [0.879, 5.284, 7.732], [4.759, 1.32, 5.707], [6.868, 7.982, 3.383], [4.351, 3.964, 0.305], [0.625, 9.057, 4.382], [6.753, 8.242, 7.051], [6.95, 3.25, 4.211], [2.475, 1.463, 0.673], [5.109, 8.901, 4.946], [9.213, 7.073, 0.869], [9.074, 1.644, 4.446], [3.423, 4.603, 4.472], [3.68, 0.411, 3.451], [7.725, 9.588, 1.185], [3.794, 4.828, 8.547]], "Zr": [[1.193, 10.61, 10.205], [0.973, 2.914, 1.168], [9.796, 8.959, 1.723], [8.898, 3.362, 3.179], [10.335, 5.679, 6.05], [3.843, 0.078, 1.515], [4.933, 5.745, 10.06], [4.024, 4.708, 6.452], [3.424, 2.864, 9.279], [2.066, 7.014, 8.172], [0.037, 0.514, 3.909]]}}, "structure_relaxed_by_dft": {"cubic_cell_side_angstrom": 10.624, "positions_angstrom": {"Al": [[7.587, 6.832, 6.529], [7.882, 5.921, 0.98], [4.901, 7.974, 3.338], [6.02, 9.691, 6.34], [8.454, 0.904, 5.946], [1.704, 4.671, 4.057], [6.833, 6.219, 3.655], [1.402, 2.598, 6.347], [10.28, 8.734, 5.865], [7.331, 9.677, 3.624], [0.397, 3.809, 8.627], [7.098, 0.702, 1.159], [8.085, 5.405, 8.828], [5.945, 2.004, 7.1], [3.201, 0.596, 5.096], [5.556, 8.009, 8.409], [6.296, 8.627, 0.686], [2.266, 7.57, 0.694], [7.454, 4.072, 5.808], [1.452, 7.712, 3.654], [2.96, 10.04, 7.798], [10.079, 7.454, 9.98], [3.619, 8.324, 5.679], [6.135, 0.441, 9.314]], "Hf": [[8.697, 2.792, 10.502], [5.648, 1.826, 3.9], [3.994, 4.692, 2.294]], "O": [[7.16, 10.493, 5.203], [4.622, 2.829, 2.643], [4.495, 9.187, 7.435], [1.642, 1.377, 5.113], [6.461, 0.301, 7.56], [3.51, 6.35, 0.998], [2.974, 3.052, 7.067], [7.884, 2.197, 1.73], [5.233, 2.032, 8.748], [1.992, 4.368, 2.34], [6.389, 0.347, 2.81], [1.763, 9.081, 8.605], [0.92, 3.993, 5.421], [0.741, 7.582, 6.692], [7.425, 4.675, 10.391], [2.685, 9.837, 6.038], [6.679, 5.845, 5.34], [9.038, 6.885, 8.774], [9.062, 4.486, 4.878], [0.445, 10.543, 1.911], [10.297, 9.206, 10.337], [1.597, 3.678, 9.916], [7.835, 5.274, 2.593], [3.991, 7.352, 9.207], [4.901, 8.887, 1.806], [7.618, 1.14, 10.045], [0.241, 2.414, 2.995], [6.04, 9.215, 9.652], [9.796, 10.394, 6.121], [9.782, 3.92, 1.258], [5.408, 0.638, 0.415], [0.837, 6.193, 4.283], [9.375, 4.08, 9.1], [9.064, 7.414, 5.69], [6.424, 6.889, 0.623], [8.279, 5.207, 7.062], [5.154, 6.17, 3.098], [3.459, 6.77, 6.548], [9.043, 9.817, 3.392], [2.665, 0.84, 8.78], [2.591, 9.375, 0.526], [0.322, 2.405, 7.634], [10.453, 1.679, 10.5], [7.683, 2.349, 6.631], [1.036, 7.774, 1.971], [6.33, 6.278, 8.543], [1.17, 6.921, 10.037], [5.732, 3.753, 6.569], [3.16, 7.85, 3.961], [0.888, 5.281, 7.735], [4.754, 1.325, 5.712], [6.87, 7.987, 3.394], [4.358, 3.973, 0.318], [0.609, 9.047, 4.376], [6.747, 8.247, 7.042], [6.956, 3.241, 4.215], [2.483, 1.467, 0.663], [5.106, 8.919, 4.939], [9.222, 7.072, 0.877], [9.087, 1.648, 4.456], [3.421, 4.616, 4.473], [3.682, 0.429, 3.451], [7.716, 9.59, 1.192], [3.831, 4.809, 8.553]], "Zr": [[1.189, 10.62, 10.185], [0.977, 2.917, 1.177], [9.809, 8.966, 1.735], [8.899, 3.36, 3.18], [10.331, 5.675, 6.05], [3.838, 0.081, 1.514], [4.938, 5.747, 10.066], [4.028, 4.714, 6.455], [3.434, 2.861, 9.297], [2.047, 7.022, 8.17], [0.044, 0.522, 3.914]]}}, "run_times": ["melt and quench on the learned potential PET-MAD-S 1.6, 6 runs (102 atoms): 4,970 to 5,085 s each on 4 vCPUs (AMD EPYC).", "r²SCAN+rVV10 relaxation in VASP, 6 runs (102 atoms): 208 to 537 s each on 16 vCPUs (AMD EPYC, Intel Xeon).", "r²SCAN response to a field in VASP, 4 runs (102 atoms): 674 to 1,593 s each on 16 vCPUs (AMD EPYC, Intel Xeon).", "r²SCAN+rVV10 force constants in VASP, 4 runs (102 atoms): 389 to 716 s each on 16 vCPUs (AMD EPYC, Intel Xeon).", "r²SCAN+rVV10 elastic constants in VASP, 6 runs (102 atoms): 597 to 833 s each on 16 vCPUs (AMD EPYC, Intel Xeon).", "HSE06 levels in VASP, 4 runs (102 atoms): 130 to 137 s each on 16 vCPUs (Intel Xeon).", "r²SCAN optical spectrum in VASP, 4 runs (102 atoms): 390 to 504 s each on 16 vCPUs (AMD EPYC, Intel Xeon)."]}